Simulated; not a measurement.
{"formula": "TiNbAu4", "space_group": "P4/mmm", "property": "optical response and colour of a metal", "method": {"name": "r²SCAN", "program": "dft", "known_error": "In our tests on 21 metals, its reflectance near 633 nm missed the measured one by 4 percentage points in the median, but by 19 to 28 in copper, TiN and AuAl₂, and in an earlier test by 38 in VN."}, "notes": ["The spectrum is that of independent particles, without local fields or spin–orbit coupling. The free electrons' damping isn't calculated, but taken as 0.1 eV. The transitions between bands are smeared by 0.1 eV, and their lifetimes, which would smooth peaks and dips, are left out.", "A reflectance is a flat surface's at normal incidence, and the colour is that of its mirror reflection in daylight. They and ε are means over polarisations. The film is free-standing and has that mean ε, and the sunlight is AM1.5G. The sphere is far smaller than the wavelength, and a value for a range is a mean over photon energy. The dip is the lowest clear local minimum from 390 to 750 nm, and its place is only rough.", "r²SCAN puts the filled d bands of Au too high, so any transitions from them begin too low, in a true metal by some tenths of an eV. These are the figures of the magnetic order that is given, and can change much with that order. The plasma energy and colour can be far off if the moments are false.", "The lowest plasmon is taken as the first energy at which ε₁ rises through zero with an ε₂ under 2, or under 5 if that zero is sharp. The strongest peak of energy loss can lie far higher. Over 8 eV ε₁ often grazes zero, so the plasmon can be many eV wide, and another zero could have counted. Its energy hasn't been tested against measurement.", "The remaining notes are on the crystal's structure and ground state.", "r²SCAN can give a metal moments that are too large, or that the real one lacks, and can choose the wrong order."], "caution": "The crystal's structure or ground state is in some doubt; see the notes after the results.", "structure": {"cell": {"a": 2.956, "c": 11.901}, "sites": [["Ti", "1a", 0, 0, 0], ["Nb", "1d", 0.5, 0.5, 0.5], ["Au", "2g", 0, 0, 0.3351], ["Au", "2h", 0.5, 0.5, 0.1563]], "relaxed_in": "r²SCAN", "starting_structure": "a calculated one from the Alexandria database"}, "values": {"unscreened_plasma_energy_of_free_electrons_eV": 6.29, "least_unscreened_plasma_energy_over_polarisations_eV": 5.05, "polarisation_of_plasmon_and_onset": "across c", "lowest_plasmon_eV": 12.05, "interband_onset_eV": null, "reflectance_percent": {"450 nm": 47, "550 nm": 52, "633 nm": 50, "650 nm": 52}, "permittivity_at_633_nm": {"ε1": -2.5, "ε2": 13}, "dip_in_reflectance": {"wavelength_nm": 620, "reflectance_percent": 49}, "interband_ε2": {"0.5 eV": 62, "0.75 eV": 42, "1 eV": 25, "1.25 eV": 20, "1.5 eV": 15, "2 eV": 13, "3 eV": 8.7, "5 eV": 9.7}, "plasmonic_quality_−ε1/ε2_at_633_nm": 0.2, "colour_CIELAB": {"L*": 77, "a*": -5, "b*": 5, "C*": 6}, "sunlight_absorbed_by_an_opaque_piece_percent": 35, "daylight_through_a_10_nm_film_percent": 30, "width_of_hyperbolic_range_eV": 0.0, "absorption_of_a_small_sphere_in_water_um2_per_um3": {"400 to 700 nm": 21, "700 to 1350 nm": 5.4}, "mean_interband_ε2_from_800_to_2500_nm": 31}, "ground_state": {"method": "r²SCAN", "program": "dft", "energy_above_hull_meV_per_atom": 68, "magnetic_order": "ferromagnetic", "kind_of_order_is_decided_in_this_method": false}, "notes_on_the_results": {"notes": ["The free electrons' plasma energy is 6.29 eV (6.8 across c and 5.1 along c). The plasmon is given for light polarised across c, where the crystal conducts best. That polarisation's ε₁ first rises through zero at 3.27 eV, but with an ε₂ of 9.3 that is too damped to count as a plasmon. The lowest zero that is sharp, or has little loss, is the plasmon at 12.05 eV.", "Up to 8 eV, the mean ε₂ of the transitions between bands has local peaks of 15 at 2.2 eV and 14 at 4.2 eV. For light polarised across c, the ε₂ of the transitions between bands is already over 1 at 0.3 eV, the lowest energy that is looked at, so no onset is given. A clear window, in which it stays under 1 just above the plasmon, is looked for only where the plasmon lies under 5 eV.", "At 633 nm, by axis, ε is −3.5 + 15i across c and −0.47 + 8.5i along c. Depending on the polarisation, it reflects 54% across c and 41% along c, a contrast of 13 points.", "Between 0.5 and 5 eV, a small sphere of it in water absorbs with its most prominent peak at 1.87 eV, where its cross-section for each volume is 18 μm² per μm³ and ε is −2.7 + 7.8i for the polarisation that absorbs most. By 5 eV that cross-section has risen further, to 52. The sphere's plasmon needs ε₁ near −3.5 and a small ε₂.", "From 2.65 eV to 3.27 eV, ε₁ is negative for one polarisation and positive for another, and that is the widest of several such stretches. But to count as hyperbolic it has to be larger in size than ε₂ in both, and no such range is 0.05 eV wide. Within that stretch it comes nearest at 2.87 eV, where ε is −2.8 + 10i across c and 2.0 + 7.3i along c.", "The remaining notes are on the crystal's structure and ground state.", "The magnetic order is undecided, since the lowest states are too close to rank with confidence."]}, "run_times": {"this_property": ["r²SCAN single point with independent-particle optics (6 atoms, 1,152 k-points, 96 bands, k·p interpolation between the k-points, spin-polarised): 2.3 min on 4 vCPUs (Intel Xeon)."]}}